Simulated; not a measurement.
{"formula": "NiF2", "space_group": "P4_2/mnm", "property": "the elastic constants, and the bulk, shear and Young's moduli", "method": {"name": "small strains, starting from the crystal as relaxed in LDA", "program": "our DFT code", "run_in": "LDA", "as_run": ["Our DFT code strained the relaxed crystal, in LDA."], "in_general": "The cell is strained slightly along each independent direction, its atoms are relaxed, and the elastic constants are read from the stresses, in the ground state's own method and magnetic order. The moduli are Hill's means for a dense polycrystal at 0 K. They say how a perfect crystal gives at first, and nothing of when it yields or breaks. Our DFT code, VASP or ABINIT gives the forces and stresses, and our own scripts fit the constants to them. Outside our DFT code they also relax the atoms, and they correct VASP's stress for its cutoff."}, "notes": ["Our DFT code strained the relaxed crystal, in LDA."], "caution": "Some of these results are doubtful; see the notes after them.", "values": {"bulk_modulus_in_GPa": 147, "shear_modulus_in_GPa": 41, "Young's_modulus_in_GPa": 113}, "structure": {"cell": {"a": 4.545, "c": 2.991}, "sites": [["Ni", "2a", 0, 0, 0], ["F", "4f", 0.302, 0.302, 0]], "relaxed_in": "LDA", "starting_structure": "a measured one from the Crystallography Open Database"}, "notes_on_the_results": {"notes": ["Elastic constants in GPa (atoms relaxed under strains of about 1%, x along a and y in the plane of a and b): C₁₁ = 165, C₁₂ = 142, C₁₃ = 120, C₃₃ = 241, C₄₄ = 41.9, C₆₆ = 112.", "A polycrystal, by Hill's mean: bulk modulus 147 GPa, shear modulus 41.2 GPa, Young's modulus 113 GPa, Poisson's ratio 0.37. The crystal is so anisotropic that the mean is only a rough guide, since Reuss's and Voigt's bounds put the shear modulus between 30.5 and 51.8 GPa."]}, "run_times": {"this_calculation": ["Our DFT code, LDA relaxation in a fixed cell for the elastic constants, 5 runs (6 atoms, 800 k-points, spin-polarised): from 4 s (1 step) to 41 s (5 steps) on 16 vCPUs (AMD EPYC), summing to 99 s."]}}